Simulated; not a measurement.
{"formula": "PbAu2S4", "space_group": "I4_1/a", "property": "spin–orbit splittings at the band edges", "method": {"name": "r²SCAN with spin–orbit coupling", "program": "dft", "known_error": "In our tests on 11 semiconductors with no atom heavier than tellurium, r²SCAN's split-off energies were typically 5% under the measured ones (in Carrier and Wei, arXiv:cond-mat/0403409), while its gaps are usually too narrow, and its spin splittings have had only one test against measurement (Sakano et al., arXiv:1205.3005)."}, "notes": ["The bands, and so the gap, were made self-consistent with spin–orbit coupling, with no atom moved.", "The crystal has an inversion, which with time reversal keeps every level twofold, so no band's spins are split.", "Coordinates of k are in the reciprocal axes of the conventional cell.", "The remaining notes are on the crystal's structure and ground state.", "Without spin–orbit coupling, the gap in r²SCAN of a compound of Pb, Bi or Po can be far wider than the real one, as it is in PbTe and Bi₂Te₃."], "values": {"r²SCAN_gap_without_the_coupling_eV": 0.27, "r²SCAN_gap_with_the_coupling_eV": 0.27, "valence_top_at": "near k = (0.48, 0.19, 0)", "conduction_bottom_at": "Γ", "valence_spin_splitting_meV": 0, "valence_spin_splitting_coefficient_α_eV_Å": 0, "conduction_spin_splitting_meV": 0, "conduction_spin_splitting_coefficient_α_eV_Å": 0}, "structure": {"origin_choice": 2, "cell": {"a": 7.188, "c": 12.123}, "sites": [["Pb", "4a", 0, 0.25, 0.125], ["Au", "8d", 0, 0, 0.5], ["S", "16f", 0.1444, 0.0339, 0.3248]], "relaxed_in": "r²SCAN", "starting_structure": "a guess, made by putting other elements into another crystal's structure, and relaxing or resizing it with learned potentials"}, "ground_state": {"method": "r²SCAN", "program": "dft", "energy_above_hull_meV_per_atom": 12, "magnetic_order": "none"}, "notes_on_the_results": {"notes": ["Without the coupling, neither edge is a threefold level that lies clear of the other bands, so no split-off energy is given."]}, "run_times": {"this_property": ["r²SCAN+SOC single point with band energies (14 atoms, 4×4×4 k-mesh, with a search for the band edges over many further k-points): 25 s on 16 vCPUs (Intel Xeon)."]}}